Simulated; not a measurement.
{"material": "amorphous Zr₅₃Ta₃₅Y₁₂ oxide", "family": "amorphous high-κ oxides", "design": {"base": "Zr", "second": "Y", "second_percent": 12, "third": "Ta", "third_percent": 35, "fourth": null, "fourth_percent": 0, "nitrogen": 0}, "nominal_atomic_percent": {"O": 67.9, "Ta": 11.24, "Y": 3.85, "Zr": 17.01}, "method": "The learned potential PET-MAD-S 1.6 cooled 6 melts of about 100 atoms (starting temperature 3800 to 4500 K) at 83 to 99 K/ps, with its pressure corrected to DFT's, to 45% of their starting temperature, and then to 300 K in a few ps. r²SCAN+rVV10 then relaxed each glass's atoms and volume at 0 K. Springs kept the hot anions from pairing. So fast a quench leaves more disorder than a real glass has, and the composition may really crystallise or unmix. VASP then calculated the cells in r²SCAN+rVV10 at one k-point, without spin. A cell counts as relaxed if no force is over 0.15 eV/Å. A learned potential proposes how the ions follow a strain or a field, and directions in which it slides are pinned. That can leave one cell's modulus a fifth too high. The moduli are Voigt's averages, an upper bound. Neighbours are counted within 1.32 times the cation's usual distance to its three nearest anions, and their means are over the cations. The mean bond length averages each kind of bond's median. The formation energy is from the elements' crystals and molecules, whose runs had their own cutoff and k-meshes, with no correction. The electrons' responses are plain r²SCAN's. The spectrum is of independent electrons on a finer mesh, with the empty bands raised by HSE06's shift. Tauc's line is fitted where α is 30,000 to 200,000 per cm, and no gap is given where it ends well below the cells' lowest transitions. The index is at 633 nm, from ε∞ in a finite field, with that spectrum's dispersion.", "check_against_measurements": {"summary": "Against measurements on dense films and bulk glasses of oxides and oxynitrides, this method's mean error, and its root-mean-square error in a change, were: density 1% low and 5% (45 cases); Young's modulus 18% low and 21% (29 cases); index 1% high and 3% (34 cases); dielectric constant κ 3% low and 37% (76 cases); Tauc gap 13% low and 23% (31 cases, and 1 with no value). Over amorphous materials of all sorts, they were 1% high and 2% for 50 bond lengths, and 1% high and 13% for 53 coordination numbers. No formation energy or thermal conductivity was compared.", "properties": {"density": {"bar": "met", "least_change_taken_as_resolved": "12%"}, "Young's modulus": {"bar": "missed, with an error in a change of 21% (23% among films), against a bar of 11% and 64% for predicting no change", "least_change_taken_as_resolved": "26%"}, "refractive index": {"bar": "missed, with an error in a change of 4.1% among films, against a bar of 3.5% and 19% for predicting no change", "least_change_taken_as_resolved": "7%"}, "dielectric constant κ": {"bar": "missed, with an error in a change of 37% (45% among films), against a bar of 15% and 90% for predicting no change", "least_change_taken_as_resolved": "57%"}, "Tauc gap": {"bar": "missed, with an error in a change of 23%, against a bar of 9% and 39% for predicting no change", "least_change_taken_as_resolved": "26%"}, "mean bond length": {"bar": "missed, with an error in a change of 2.7% among films, against a bar of 2% and 22% for predicting no change", "least_change_taken_as_resolved": "4%"}, "mean coordination number": {"bar": "missed, with an error in a change of 13% (15% among films), against a bar of 10% and 69% for predicting no change", "least_change_taken_as_resolved": "17%"}}}, "known_limit": "In the comparison with measurements, five of nine films with much La or Zr had a calculated κ of 1.6 to 1.8 times the measured one, though two of LaLuO₃ had a third too little. So a rise in κ that comes from adding either may not be real.", "density_g_per_cm3": {"mean": 6.37, "standard_error": 0.037, "cells": 6}, "youngs_modulus_gpa": {"mean": 112.507, "standard_error": 5.415, "cells": 6}, "refractive_index": {"mean": 2.127, "standard_error": 0.006, "cells": 4}, "static_dielectric_constant": {"mean": 19.935, "standard_error": 0.902, "cells": 4}, "tauc_gap_ev": {"mean": 4.954, "standard_error": 0.018, "cells": 4}, "mean_coordination": {"mean": 6.219, "standard_error": 0.051, "cells": 6}, "mean_bond_length_angstrom": {"mean": 2.1, "standard_error": 0.004, "cells": 6}, "formation_energy_ev_per_atom": {"mean": -3.451, "standard_error": 0.007, "cells": 6}, "reuss_lower_bound_on_youngs_modulus_gpa": 99.541, "neighbours": {"O": {"Ta": {"number": 0.963, "median_distance_angstrom": 1.976}, "Y": {"number": 0.397, "median_distance_angstrom": 2.322}, "Zr": {"number": 1.581, "median_distance_angstrom": 2.12}}, "Ta": {"O": {"number": 5.836, "median_distance_angstrom": 1.976}}, "Y": {"O": {"number": 7.0, "median_distance_angstrom": 2.322}}, "Zr": {"O": {"number": 6.294, "median_distance_angstrom": 2.12}}}, "spectrum": {"note": "Near and below the gap it includes the defect states that so fast a quench leaves.", "photon_energy_ev": [4.0, 4.5, 5.0, 5.5, 6.0, 6.5, 7.0, 7.5, 8.0], "epsilon_2": [0.0, 0.001, 0.062, 0.57, 2.115, 3.99, 5.35, 5.619, 5.462]}, "notes_on_the_results": {"remarks": ["HSE06's highest filled and lowest empty levels at Γ, which may be a defect's, lie 4.59, 4.82, 5.13, 4.83 eV apart in the cells. It puts the six levels on each side of the gap 1.09 eV further apart, on average, than r²SCAN does.", "Tauc's line is fitted to the cells' mean r²SCAN spectrum of independent electrons, raised by that much, where α is 30,000 to 200,000 cm⁻¹. α first reaches 10,000 cm⁻¹ at 5.10 eV and 100,000 cm⁻¹ at 5.70 eV.", "The cells' own indices are 2.113, 2.143, 2.122, 2.128, and those cells' mean density is 6.367 g/cm³."]}, "run_times": ["melt and quench on the learned potential PET-MAD-S 1.6 (with VASP's single points, to correct its pressure), 6 runs (96 to 103 atoms): 3,296 to 4,362 s each on 4 vCPUs (Intel Xeon).", "r²SCAN+rVV10 relaxation in VASP, 6 runs (96 to 103 atoms): 351 to 784 s each on 16 vCPUs (AMD EPYC, Intel Xeon).", "r²SCAN response to a field in VASP, 4 runs (96 to 103 atoms): 1,296 to 3,291 s each on 16 vCPUs (AMD EPYC, Intel Xeon).", "r²SCAN+rVV10 force constants in VASP, 4 runs (96 to 103 atoms): 428 to 856 s each on 16 vCPUs (AMD EPYC, Intel Xeon).", "r²SCAN+rVV10 elastic constants in VASP, 6 runs (96 to 103 atoms): 722 to 1,225 s each on 16 vCPUs (AMD EPYC, Intel Xeon).", "HSE06 levels in VASP, 4 runs (96 to 103 atoms): 195 to 379 s each on 16 vCPUs (AMD EPYC, Intel Xeon).", "r²SCAN optical spectrum in VASP, 4 runs (96 to 103 atoms): 574 to 1,093 s each on 16 vCPUs (AMD EPYC, Intel Xeon)."]}